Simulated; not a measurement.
{"formula": "Al2GeTe4", "space_group": "I-4", "property": "band gap under pressure", "method": {"name": "r²SCAN+rVV10, from cells of slightly less and more volume with the shape and atoms relaxed, at 0 K", "program": "dft", "known_error": "In our tests of r²SCAN on nine mostly stiff crystals without moments, the gap's dE/d ln V was on average 1.0 eV from the measured one and its dE/dP 7 meV per GPa, though a soft crystal's error per GPa can be many times that."}, "notes": ["The slopes leave out spin–orbit coupling, which can change them.", "The remaining notes are on the crystal's structure and ground state.", "Without spin–orbit coupling, a narrow gap in r²SCAN+rVV10 of a compound of Sb, Te, Hg or Tl can be too wide as well as too narrow."], "caution": "Some of these results are doubtful; see the notes after them.", "structure": {"cell": {"a": 6.385, "c": 11.414}, "sites": [["Al", "2a", 0, 0, 0], ["Al", "2c", 0, 0.5, 0.25], ["Ge", "2b", 0, 0, 0.5], ["Te", "8g", 0.2257, 0.2365, 0.8604]], "relaxed_in": "r²SCAN+rVV10", "starting_structure": "a calculated one from the Open Quantum Materials Database"}, "values": {"gap_slope_with_pressure_meV_per_GPa": -97.9, "gap_slope_with_log_volume_eV": 2.81, "least_direct_gap_slope_with_log_volume_eV": 1.7, "hydrostatic_bulk_modulus_GPa": 28.7}, "ground_state": {"method": "r²SCAN+rVV10", "program": "dft", "energy_above_hull_meV_per_atom": 98, "band_gap_eV": 0.6, "band_gap_with_spin_orbit_eV": 0.6, "magnetic_order": "none"}, "notes_on_the_results": {"notes": ["With 2% less and more volume (steps of 0.02 in ln V), and the shape and atoms relaxed, the pressure changes by +0.60 and −0.55 GPa, which is a bulk modulus of 28.7 GPa. Each 1% of volume changes a by 0.33% and c by 0.34%.", "The r²SCAN+rVV10 gap changes by −57 meV when squeezed and by +56 meV when stretched, so dE/d ln V is 2.81 eV and dE/dP is −97.9 meV per GPa.", "The least direct gap changes by −34 meV when squeezed and by +34 meV when stretched, so its dE/d ln V is 1.70 eV and its dE/dP is −59.1 meV per GPa.", "In this method a strain lowers the structure's energy, so it is mechanically unstable, and these results are for it with its symmetry kept."]}, "run_times": {"this_property": ["r²SCAN+rVV10 relaxation in a fixed cell, 5 runs (7 atoms, 200 k-points): from 7 s (1 step) to 14 s (4 steps) on 16 vCPUs (AMD EPYC), summing to 51 s.", "r²SCAN+rVV10 single point with band energies, 3 runs (7 atoms, 5×5×5 k-mesh, bands at 38 k-points): 13 s each on 4 vCPUs (AMD EPYC), summing to 39 s.", "Together these used 16 vCPU-minutes."]}}